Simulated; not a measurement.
{"material": "amorphous SiO₂/largely crystalline HfO₂ with an oxide layer of 75% Ba and 25% V", "family": "dipole layers between amorphous silica and largely crystalline hafnia", "design": {"dopant": "V", "codopant": "Ba", "share": 75}, "added_cations_1e14_per_cm2": {"Ba": 5.44, "V": 1.81}, "method": "Learned potentials made this structure. NEP89 quenched the two films, and PET-MAD relaxed them, and then, with every mass set to 25 u, melted the middle of the stack at 5000 K, held it at 3200 K for 4.5 ps, cooled it to 1400 K in 9 ps and then to 100 K, and relaxed it. r²SCAN at 500 eV (PAW, Γ point, dipole correction) then relaxed it for up to 12 steps, towards 0.12 eV/Å. Atoms tagged 0 stayed where the potentials put them, and those tagged 2 moved as one body. The undoped stacks' and crystalline oxides' values were calculated beforehand in the DFT code, with the same PAW files. A threshold shift is the vacuum step of a blank, which is the same stack with a layer of HfO₂, less this stack's.", "check_against_measurements": "This method missed its check: for six elements, differences between mean shifts were 0.32 V off, where 0.25 was allowed and predicting no change gives 0.44. That supports a large change's direction, and not its size. The other quantities are unchecked. No measured shift was compared for Ba. No measured shift was compared for V.", "limits": "There is no silicon channel, gate metal or fixed charge, and the layer was put at the interface by hand. The potentials have no explicit long-range electrostatics. PET-MAD's energies favour large dipoles more than r²SCAN's do, so it probably exaggerates differences between layers. The slab's free faces can set its gap. The melt's height is fixed by an assumed volume for each oxide, which the added thickness mostly repeats.", "note": "This is one small glass. Its step scatters from glass to glass by 0.6 to 1.2 V, depending on the layer, so only the mean of many is a prediction. A state's shares are as the DFT code divides it among the atoms, and another division would give other shares.", "zero_of_the_shifts": "The blank only adds HfO₂ to HfO₂, which should shift nothing, yet its vacuum step lies 0.26 ± 0.05 V from that of the stack with no layer, for an unknown cause. So the zero of these shifts is unsure by about that much, and those from the blank were mostly more negative than the measured ones.", "threshold_shift_of_all_cells_V": {"mean": -1.229, "standard_error": 0.091, "cells": 128, "mean_from_the_stack_with_no_layer": -0.965}, "r2SCAN": {"vacuum_step_hafnia_less_silica_eV": -0.003, "slab_gap_eV": 1.433, "highest_filled_state_shares": {"Si": 0.0, "O": 0.96, "Hf": 0.04, "Ba": 0.0, "V": 0.0}, "lowest_empty_state_shares": {"Si": 0.01, "O": 0.21, "Hf": 0.01, "Ba": 0.0, "V": 0.78}, "threshold_shift_V": -1.415, "largest_force_left_eV_per_angstrom": 0.068, "dopants": {"Ba": {"effective_coordination_number": 5.66, "oxygen_bond_angstrom": 2.755, "share_of_its_oxygens_on_Si": 0.44, "share_of_its_oxygens_on_Hf": 0.56}, "V": {"effective_coordination_number": 3.93, "oxygen_bond_angstrom": 1.731, "share_of_its_oxygens_on_Si": 0.38, "share_of_its_oxygens_on_Hf": 0.38}}, "Si_O_Si_bridges": 42, "oxygens_on_one_Si": 12, "O_O_bonds": 0}, "structure_from_the_learned_potentials": {"cell_angstrom": [10.5, 10.5, 30.0], "elements": "Si O O Si Si Si Si O O Si Si O Si O O O O O O Si O O Si O O O O Si O Si O Si O O O O O O Si O O O Si O Si O Si Si O Si O Si Si O O Si O O O O O O O Si O Si O O O O O O O O O Hf Hf Hf O O O Hf O Hf O Hf O Hf Hf Hf O O O Hf O O Hf Hf O O Hf Hf O O O Hf O O Hf O O Hf O O O O O Hf Hf O O Hf O O Hf O O Hf Hf O O O O O O O O O O O Hf O O O Ba V O Ba O O O O Ba O Ba O O V Ba O O O Ba", "tags": "0001100000110101011101100110010111110111010011111000110111100100101010101212122222122221221121121121212111221112112121221122122221112112112111221111111111111111111", "positions_angstrom": [[0.76, 0.581, 6.045], [4.452, 4.374, 8.211], [8.65, 3.185, 6.934], [4.089, 3.664, 12.209], [9.137, 3.966, 10.66], [4.683, 7.5, 6.744], [5.706, 1.906, 6.137], [0.191, 9.733, 6.752], [2.17, 0.05, 5.392], [8.631, 1.666, 6.345], [7.436, 6.532, 10.997], [3.924, 7.457, 10.89], [9.533, 9.768, 7.894], [7.277, 7.799, 14.719], [4.379, 6.017, 6.132], [6.913, 10.314, 14.842], [1.183, 1.844, 6.97], [1.569, 0.593, 10.859], [8.104, 5.108, 11.21], [6.606, 10.248, 10.813], [5.341, 3.475, 5.873], [5.897, 10.231, 9.354], [6.984, 2.479, 12.07], [3.704, 10.429, 7.647], [3.813, 7.754, 8.1], [3.511, 10.095, 12.144], [10.407, 3.888, 11.614], [9.352, 4.511, 7.538], [2.787, 3.875, 6.234], [8.097, 9.23, 14.755], [4.206, 8.718, 5.754], [0.23, 4.068, 15.779], [10.33, 10.039, 9.248], [8.132, 2.666, 10.86], [10.204, 1.402, 20.93], [8.556, 7.498, 11.677], [7.197, 1.58, 5.595], [6.098, 6.502, 11.92], [3.168, 4.461, 9.256], [6.276, 1.07, 11.65], [8.646, 0.603, 7.587], [3.625, 4.25, 10.758], [1.56, 3.396, 7.182], [2.054, 3.38, 8.727], [3.087, 7.451, 9.497], [3.58, 4.617, 13.368], [0.946, 9.686, 10.318], [3.12, 0.929, 11.316], [1.956, 8.586, 9.725], [7.62, 7.162, 7.893], [9.89, 1.242, 5.352], [4.726, 0.668, 8.678], [5.07, 7.778, 12.012], [3.269, 2.222, 12.263], [8.622, 8.436, 7.89], [9.044, 9.012, 11.862], [7.162, 6.886, 9.44], [3.895, 1.25, 9.924], [5.704, 3.494, 12.13], [9.582, 4.357, 9.134], [0.354, 4.46, 6.902], [0.14, 9.026, 11.564], [4.675, 0.869, 5.418], [4.265, 4.461, 6.586], [8.228, 10.011, 10.87], [3.661, 10.243, 6.022], [2.459, 5.955, 9.32], [8.454, 5.859, 7.309], [7.558, 4.334, 19.561], [5.608, 1.663, 7.754], [7.756, 2.576, 13.46], [6.298, 7.531, 7.006], [4.726, 3.792, 18.63], [6.532, 1.476, 24.646], [2.505, 4.692, 20.7], [5.094, 1.474, 23.12], [5.724, 8.358, 18.935], [10.35, 4.97, 23.116], [6.206, 10.223, 22.833], [8.977, 4.969, 24.584], [3.68, 6.73, 22.641], [10.344, 1.474, 23.117], [9.342, 3.276, 15.89], [5.092, 8.476, 23.126], [3.678, 10.228, 22.638], [7.68, 10.223, 24.218], [8.939, 3.214, 22.633], [3.541, 6.449, 20.52], [7.682, 6.722, 24.218], [7.683, 3.219, 24.216], [1.747, 10.331, 19.597], [1.352, 0.938, 16.95], [3.721, 8.48, 24.598], [1.139, 4.393, 19.161], [6.426, 4.451, 16.535], [8.932, 6.724, 22.634], [3.44, 9.966, 20.523], [8.697, 10.38, 20.572], [1.28, 8.475, 24.645], [10.362, 5.189, 20.662], [2.43, 6.724, 24.223], [8.748, 3.146, 20.492], [6.215, 3.223, 22.825], [7.475, 9.072, 19.694], [1.298, 2.968, 14.993], [3.938, 3.241, 20.364], [0.966, 3.222, 22.825], [6.538, 4.97, 24.646], [0.629, 1.241, 18.94], [7.272, 6.994, 18.089], [2.252, 8.068, 20.755], [2.431, 3.222, 24.219], [10.175, 7.663, 18.467], [4.892, 8.43, 20.934], [0.959, 6.724, 22.832], [4.524, 8.098, 13.493], [0.957, 10.225, 22.832], [0.444, 7.188, 20.235], [2.427, 10.225, 24.222], [8.973, 8.474, 24.588], [1.111, 4.454, 17.094], [8.546, 8.618, 17.886], [3.722, 1.475, 24.594], [3.688, 3.221, 22.637], [6.274, 5.147, 18.373], [6.207, 6.725, 22.835], [1.286, 4.972, 24.645], [10.344, 8.475, 23.118], [5.098, 4.972, 23.121], [2.153, 2.634, 19.306], [4.136, 9.522, 18.69], [10.018, 8.715, 21.044], [8.929, 10.225, 22.631], [4.97, 4.94, 21.068], [7.622, 1.555, 20.387], [6.533, 8.473, 24.648], [10.037, 3.059, 18.939], [3.805, 9.75, 15.328], [1.28, 1.478, 24.647], [4.813, 6.561, 18.967], [5.54, 8.61, 15.55], [4.421, 1.322, 20.871], [3.726, 4.973, 24.59], [8.972, 1.469, 24.591], [7.854, 5.148, 14.514], [3.024, 9.47, 13.825], [1.912, 0.447, 14.164], [3.743, 4.75, 16.06], [6.044, 8.966, 11.575], [9.108, 9.216, 16.021], [9.459, 10.477, 18.636], [3.687, 2.016, 15.869], [10.207, 1.771, 13.082], [6.482, 9.304, 17.226], [2.132, 8.507, 17.295], [1.931, 6.325, 18.969], [4.474, 7.269, 16.382], [2.163, 1.535, 15.559], [7.269, 1.839, 16.512], [8.979, 9.516, 13.389], [0.092, 5.296, 14.737], [1.914, 8.297, 13.971], [1.369, 5.85, 12.636]]}, "structure_after_r2SCAN": {"cell_angstrom": [10.5, 10.5, 30.0], "elements": "Si O O Si Si Si Si O O Si Si O Si O O O O O O Si O O Si O O O O Si O Si O Si O O O O O O Si O O O Si O Si O Si Si O Si O Si Si O O Si O O O O O O O Si O Si O O O O O O O O O Hf Hf Hf O O O Hf O Hf O Hf O Hf Hf Hf O O O Hf O O Hf Hf O O Hf Hf O O O Hf O O Hf O O Hf O O O O O Hf Hf O O Hf O O Hf O O Hf Hf O O O O O O O O O O O Hf O O O Ba V O Ba O O O O Ba O Ba O O V Ba O O O Ba", "tags": "0001100000110101011101100110010111110111010011111000110111100100101010101212122222122221221121121121212111221112112121221122122221112112112111221111111111111111111", "positions_angstrom": [[0.76, 0.581, 6.045], [4.452, 4.374, 8.211], [8.65, 3.185, 6.934], [4.084, 3.567, 12.162], [9.122, 3.821, 10.61], [4.683, 7.5, 6.744], [5.706, 1.906, 6.137], [0.191, 9.733, 6.752], [2.17, 0.05, 5.392], [8.631, 1.666, 6.345], [7.481, 6.404, 10.965], [3.952, 7.348, 10.812], [9.533, 9.768, 7.894], [7.144, 7.555, 14.49], [4.379, 6.017, 6.132], [6.912, 10.071, 14.915], [1.183, 1.844, 6.97], [1.594, 0.554, 10.83], [8.175, 5.001, 11.234], [6.591, 10.144, 10.76], [5.341, 3.475, 5.873], [5.873, 10.17, 9.304], [6.943, 2.41, 11.888], [3.704, 10.429, 7.647], [3.813, 7.754, 8.1], [3.557, 9.963, 12.046], [10.378, 3.588, 11.55], [9.352, 4.511, 7.538], [2.787, 3.875, 6.234], [8.025, 8.934, 14.685], [4.206, 8.718, 5.754], [0.231, 3.607, 15.681], [10.345, 10.04, 9.23], [8.023, 2.592, 10.629], [10.204, 0.806, 20.752], [8.608, 7.4, 11.573], [7.197, 1.58, 5.595], [6.119, 6.366, 11.842], [3.156, 4.456, 9.251], [6.26, 0.956, 11.603], [8.646, 0.603, 7.587], [3.495, 4.231, 10.782], [1.56, 3.396, 7.182], [2.054, 3.38, 8.727], [3.063, 7.416, 9.471], [3.636, 4.475, 13.376], [0.944, 9.664, 10.31], [3.139, 0.84, 11.309], [1.938, 8.542, 9.726], [7.62, 7.162, 7.893], [9.89, 1.242, 5.352], [4.726, 0.668, 8.678], [5.103, 7.638, 11.923], [3.303, 2.117, 12.267], [8.622, 8.436, 7.89], [9.02, 8.925, 11.799], [7.18, 6.795, 9.416], [3.913, 1.241, 9.926], [5.665, 3.416, 11.883], [9.582, 4.357, 9.134], [0.354, 4.46, 6.902], [0.115, 9.037, 11.548], [4.675, 0.869, 5.418], [4.265, 4.461, 6.586], [8.213, 9.916, 10.789], [3.661, 10.243, 6.022], [2.427, 5.934, 9.25], [8.454, 5.859, 7.309], [7.59, 3.706, 19.381], [5.608, 1.663, 7.754], [7.725, 2.549, 13.256], [6.298, 7.531, 7.006], [4.736, 3.152, 18.475], [6.511, 0.873, 24.47], [2.5, 4.099, 20.553], [5.073, 0.872, 22.944], [5.701, 7.778, 18.767], [10.329, 4.367, 22.94], [6.186, 9.621, 22.657], [8.956, 4.366, 24.408], [3.66, 6.127, 22.464], [10.323, 0.871, 22.941], [9.374, 2.756, 15.723], [5.071, 7.873, 22.95], [3.658, 9.625, 22.461], [7.659, 9.62, 24.042], [8.918, 2.612, 22.456], [3.512, 5.87, 20.358], [7.661, 6.119, 24.042], [7.662, 2.616, 24.04], [1.741, 9.73, 19.38], [1.358, 0.436, 16.769], [3.7, 7.877, 24.422], [1.117, 3.8, 19.045], [6.414, 3.963, 16.495], [8.911, 6.122, 22.457], [3.416, 9.37, 20.353], [8.685, 9.783, 20.413], [1.259, 7.872, 24.469], [10.323, 4.554, 20.519], [2.409, 6.122, 24.046], [8.78, 2.547, 20.335], [6.194, 2.62, 22.648], [7.449, 8.493, 19.556], [1.382, 2.566, 14.947], [3.915, 2.633, 20.2], [0.945, 2.619, 22.649], [6.517, 4.368, 24.47], [0.62, 0.65, 18.768], [7.245, 6.423, 17.969], [2.217, 7.5, 20.591], [2.41, 2.619, 24.043], [10.151, 7.071, 18.309], [4.858, 7.821, 20.747], [0.938, 6.121, 22.656], [4.513, 7.937, 13.383], [0.936, 9.622, 22.655], [0.411, 6.594, 20.081], [2.406, 9.623, 24.046], [8.952, 7.871, 24.412], [1.062, 4.004, 17.009], [8.528, 8.059, 17.745], [3.702, 0.872, 24.418], [3.667, 2.618, 22.46], [6.235, 4.59, 18.341], [6.186, 6.122, 22.658], [1.265, 4.369, 24.469], [10.323, 7.872, 22.942], [5.078, 4.369, 22.945], [2.136, 2.039, 19.156], [4.128, 8.968, 18.517], [10.001, 8.129, 20.86], [8.908, 9.622, 22.455], [4.978, 4.362, 20.853], [7.637, 0.974, 20.136], [6.512, 7.871, 24.472], [10.029, 2.452, 18.744], [3.647, 9.423, 15.246], [1.259, 0.875, 24.47], [4.73, 5.992, 18.749], [5.446, 8.323, 15.429], [4.404, 0.718, 20.696], [3.705, 4.37, 24.414], [8.952, 0.866, 24.415], [7.82, 4.843, 14.573], [2.97, 9.214, 13.667], [1.882, 0.168, 13.926], [3.736, 4.322, 16.037], [6.067, 8.84, 11.504], [9.086, 8.66, 15.88], [9.452, 9.881, 18.466], [3.725, 1.6, 15.793], [10.066, 1.553, 13.153], [6.497, 8.777, 17.121], [2.085, 8.0, 17.169], [1.91, 5.739, 18.852], [4.458, 6.898, 16.197], [2.223, 1.094, 15.438], [7.257, 1.418, 16.818], [8.876, 9.369, 13.334], [0.079, 4.848, 14.657], [1.88, 8.011, 13.68], [1.34, 5.533, 12.586]]}, "run_times": ["melt and quench of 2 cells with the learned potential PET-MAD, 64 runs (163 atoms): 2,195 to 5,053 s each on 4 vCPUs (AMD EPYC, Intel Xeon).", "r²SCAN relaxation, 128 runs (163 atoms): 127 to 901 s each on 16 vCPUs (AMD EPYC, Intel Xeon).", "HSE06 single point, 4 runs (163 atoms): 440 to 866 s each on 16 vCPUs (AMD EPYC, Intel Xeon)."]}